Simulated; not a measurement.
{"formula": "Rb3Ca2USe6", "space_group": "C2/m", "property": "band gap", "method": {"name": "HSE06, without phonons or spin–orbit coupling", "program": "dft", "known_error": "We have no test on such magnets, and in our tests on four magnetic dioxides of actinides HSE06 missed the measured gap by 0.3 eV on average."}, "notes": ["Whether the gap is direct is judged in the zone of the magnetic cell, which is twice as large as the crystal's primitive cell and folds its bands.", "Spin–orbit coupling, which is left out, splits a partly filled f shell, and may change this gap markedly.", "The remaining notes are on the crystal's structure and ground state.", "A partly filled 5f shell has several states in r²SCAN, and a calculation can end in one that is up to 0.1 eV per atom above the lowest, with another gap and another ranking of the magnetic orders.", "The ground state's moments on uranium are the spins alone, without the orbital moments that spin–orbit coupling brings. The real moments on uranium, and their order, may be quite different, or they may vanish.", "r²SCAN puts the filled 5f levels of uranium too high and the empty ones too low, so the real gap may be much wider than r²SCAN's.", "r²SCAN+rVV10 can choose the wrong magnetic order, or give one to a crystal that really has none."], "caution": "The crystal's structure or ground state is in some doubt; see the notes after the results.", "values": {"band_gap_eV": 2.41, "gap_type": "indirect", "least_direct_gap_eV": 2.45, "band_gap_with_spin_orbit_eV": null}, "structure": {"cell": {"a": 7.368, "b": 12.751, "c": 8.228, "beta": 107.3}, "sites": [["Rb", "2a", 0, 0, 0], ["Rb", "4g", 0, 0.3266, 0], ["Ca", "4h", 0, 0.166, 0.5], ["U", "2d", 0, 0.5, 0.5], ["Se", "4i", 0.2543, 0, 0.6995], ["Se", "8j", 0.2223, 0.3432, 0.6967]], "relaxed_in": "r²SCAN+rVV10", "starting_structure": "a calculated one from the Alexandria database"}, "ground_state": {"method": "r²SCAN+rVV10", "program": "dft", "energy_above_hull_meV_per_atom": 0, "band_gap_eV": 1.44, "band_gap_with_spin_orbit_eV": 1.22, "magnetic_order": "antiferromagnetic"}, "notes_on_the_results": {"notes": ["HSE06 with spin–orbit coupling isn't set up here for magnets. The change that the coupling makes in r²SCAN+rVV10 would leave a gap of 2.19 eV, but what it does to this partly filled shell there needn't hold in HSE06.", "The remaining notes are on the crystal's structure and ground state.", "The spins lie 7.4 Å or more apart and hardly couple, so they would be paramagnetic at all but the lowest temperatures.", "The ground state's band edges weren't searched for again with spin–orbit coupling, so its gap with that may be too wide."]}, "run_times": {"this_property": ["HSE06 single point with band energies, 2 runs (24 atoms, 12 k-points, bands at 6 k-points, spin-polarised): 20 to 22 min each on 32 vCPUs (Intel Xeon).", "PBEsol+U single point, 2 runs (24 atoms, 4 k-points, spin-polarised): 32 s to 7.9 min each on 4 vCPUs (Intel Xeon).", "PBEsol+U search for the lowest filling of the orbitals (24 atoms, 4 k-points, spin-polarised, light settings): 7.7 min on 4 vCPUs (Intel Xeon).", "Together these used 23 vCPU-hours."]}}